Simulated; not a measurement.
{"material": "amorphous Zr₁O₁.₇₁N₀.₁₉ on 4H-SiC", "family": "amorphous insulators on GaN and silicon carbide", "design": {"channel": "4H-SiC", "host": "Zr", "guest": null, "share": 0.4, "nitrogen": 0.1}, "what": "one periodic stack of amorphous Zr₁O₁.₇₁N₀.₁₉ and 4H-SiC(0001), with two interfaces", "formula": "Zr33C120H24N8O66Si120", "method": "Quenched from the melt with the learned potential PET-MAD, and partly relaxed in r²SCAN with the channel's inner planes held. The barriers use this stack's line-up, HSE06 edges for the channel, and dielectric-dependent PBE0 edges for the vibrating glass. The channel is two mirrored halves, whose backs are capped with hydrogen and face each other across a gap.", "check_against_measurements": {"summary": "Barriers for holes were compared with 18 photoemission values from three groups, mostly of simple oxides on GaN. A change of insulator within one group's values was 0.63 eV off, against 1.03 eV for predicting no change, but among the metal oxides alone it was hardly better than predicting no change. Barriers for electrons failed the same check (1.6 eV off, no better than no change), and oxynitrides, the interface's own dipole and the other properties are unchecked.", "properties": {"barrier for holes": {"bar": "missed, with an error in a change of 0.63 eV, where 0.5 was allowed and predicting no change gives 1.03", "least_change_taken_as_resolved": "0.65 eV"}}, "failed": {"barrier for electrons": "an error in a change of 1.63 eV, against a bar of 0.50 and 1.60 for predicting no change"}}, "caveats": ["The hybrid's gaps of these glasses can miss those of real films by about 2 eV either way. Silica's is 9.9 eV against a measured 8.9 (Afanas'ev and Stesmans, 2000), and MgO's barriers on GaN are 2.3 eV for holes and 0.1 for electrons, against a measured 1.2 and 2.8 (Supardan and colleagues, 2019)."], "caution": "Some of these results are doubtful; see the notes after them.", "quench_ps": 13.8, "barriers_ev": {"electrons": 0.356, "holes": 1.244}, "r2scan_gap_at_one_k_point_ev": 2.209, "largest_force_left_ev_angstrom": 0.06, "structure_from_learned_potential": {"lattice_angstrom": [[9.228, 5.328, 0.0], [-9.228, 5.328, 0.0], [0.0, 0.0, 43.984]], "sites_fractional": [["Si", 0.0092, 0.5087, 0.6223], ["Si", 0.1747, 0.8411, 0.6254], ["Si", 0.0002, 0.9999, 0.6246], ["Si", 0.1703, 0.3365, 0.6155], ["Si", 0.3376, 0.6745, 0.6235], ["Si", 0.34, 0.1742, 0.6255], ["Si", 0.5083, 0.5051, 0.624], ["Si", 0.6694, 0.8359, 0.6229], ["Si", 0.5073, 0.0069, 0.6242], ["Si", 0.6733, 0.3368, 0.625], ["Si", 0.8386, 0.6713, 0.6227], ["Si", 0.8339, 0.1678, 0.6243], ["C", 0.173, 0.675, 0.6088], ["C", 0.3383, 0.0064, 0.6103], ["C", 0.1689, 0.1676, 0.6099], ["C", 0.3383, 0.505, 0.61], ["C", 0.5037, 0.8377, 0.6091], ["C", 0.5051, 0.3373, 0.6097], ["C", 0.671, 0.6699, 0.6085], ["C", 0.8373, 0.0034, 0.6095], ["C", 0.6718, 0.1714, 0.6088], ["C", 0.8385, 0.5037, 0.6091], ["C", 0.0063, 0.8379, 0.6096], ["C", 0.0026, 0.3362, 0.6093], ["Si", 0.1678, 0.6693, 0.566], ["Si", 0.3344, 0.0012, 0.5668], ["Si", 0.1669, 0.1658, 0.5656], ["Si", 0.3348, 0.5014, 0.5654], ["Si", 0.5005, 0.8346, 0.5661], ["Si", 0.5014, 0.3335, 0.5666], ["Si", 0.6676, 0.6669, 0.5658], ["Si", 0.8336, 0.0002, 0.5663], ["Si", 0.667, 0.1673, 0.5662], ["Si", 0.8336, 0.5005, 0.5661], ["Si", 0.0012, 0.8339, 0.5663], ["Si", 0.9993, 0.3334, 0.5653], ["C", 0.1667, 0.5, 0.5516], ["C", 0.3333, 0.8333, 0.5516], ["C", 0.1667, 1.0, 0.5516], ["C", 0.3333, 0.3333, 0.5516], ["C", 0.5, 0.6667, 0.5516], ["C", 0.5, 0.1667, 0.5516], ["C", 0.6667, 0.5, 0.5516], ["C", 0.8333, 0.8333, 0.5516], ["C", 0.6667, 1.0, 0.5516], ["C", 0.8333, 0.3333, 0.5516], ["C", 0.0, 0.6667, 0.5516], ["C", 0.0, 0.1667, 0.5516], ["Si", 0.1667, 0.5, 0.5086], ["Si", 0.3333, 0.8333, 0.5086], ["Si", 0.1667, 1.0, 0.5086], ["Si", 0.3333, 0.3333, 0.5086], ["Si", 0.5, 0.6667, 0.5086], ["Si", 0.5, 0.1667, 0.5086], ["Si", 0.6667, 0.5, 0.5086], ["Si", 0.8333, 0.8333, 0.5086], ["Si", 0.6667, 1.0, 0.5086], ["Si", 0.8333, 0.3333, 0.5086], ["Si", 0.0, 0.6667, 0.5086], ["Si", 0.0, 0.1667, 0.5086], ["C", 0.1667, 0.6667, 0.4942], ["C", 0.3333, 0.0, 0.4942], ["C", 0.1667, 0.1667, 0.4942], ["C", 0.3333, 0.5, 0.4942], ["C", 0.5, 0.8333, 0.4942], ["C", 0.5, 0.3333, 0.4942], ["C", 0.6667, 0.6667, 0.4942], ["C", 0.8333, 0.0, 0.4942], ["C", 0.6667, 0.1667, 0.4942], ["C", 0.8333, 0.5, 0.4942], ["C", 0.0, 0.8333, 0.4942], ["C", 0.0, 0.3333, 0.4942], ["Si", 0.1667, 0.6667, 0.4513], ["Si", 0.3333, 0.0, 0.4513], ["Si", 0.1667, 0.1667, 0.4513], ["Si", 0.3333, 0.5, 0.4513], ["Si", 0.5, 0.8333, 0.4513], ["Si", 0.5, 0.3333, 0.4513], ["Si", 0.6667, 0.6667, 0.4513], ["Si", 0.8333, 0.0, 0.4513], ["Si", 0.6667, 0.1667, 0.4513], ["Si", 0.8333, 0.5, 0.4513], ["Si", 0.0, 0.8333, 0.4513], ["Si", 0.0, 0.3333, 0.4513], ["C", 1.0, 0.5, 0.4371], ["C", 0.1667, 0.8333, 0.4371], ["C", 0.0, 0.0, 0.4371], ["C", 0.1667, 0.3333, 0.4371], ["C", 0.3333, 0.6667, 0.4371], ["C", 0.3333, 0.1667, 0.4371], ["C", 0.5, 0.5, 0.4371], ["C", 0.6667, 0.8333, 0.4371], ["C", 0.5, 1.0, 0.4371], ["C", 0.6667, 0.3333, 0.4371], ["C", 0.8333, 0.6667, 0.4371], ["C", 0.8333, 0.1667, 0.4371], ["Si", 1.0, 0.5, 0.3941], ["Si", 0.1667, 0.8333, 0.3941], ["Si", 0.0, 0.0, 0.3941], ["Si", 0.1667, 0.3333, 0.3941], ["Si", 0.3333, 0.6667, 0.3941], ["Si", 0.3333, 0.1667, 0.3941], ["Si", 0.5, 0.5, 0.3941], ["Si", 0.6667, 0.8333, 0.3941], ["Si", 0.5, 1.0, 0.3941], ["Si", 0.6667, 0.3333, 0.3941], ["Si", 0.8333, 0.6667, 0.3941], ["Si", 0.8333, 0.1667, 0.3941], ["C", 0.1667, 0.6667, 0.3797], ["C", 0.3333, 0.0, 0.3797], ["C", 0.1667, 0.1667, 0.3797], ["C", 0.3333, 0.5, 0.3797], ["C", 0.5, 0.8333, 0.3797], ["C", 0.5, 0.3333, 0.3797], ["C", 0.6667, 0.6667, 0.3797], ["C", 0.8333, 0.0, 0.3797], ["C", 0.6667, 0.1667, 0.3797], ["C", 0.8333, 0.5, 0.3797], ["C", 0.0, 0.8333, 0.3797], ["C", 0.0, 0.3333, 0.3797], ["H", 0.1667, 0.6667, 0.3554], ["H", 0.3333, 0.0, 0.3554], ["H", 0.1667, 0.1667, 0.3554], ["H", 0.3333, 0.5, 0.3554], ["H", 0.5, 0.8333, 0.3554], ["H", 0.5, 0.3333, 0.3554], ["H", 0.6667, 0.6667, 0.3554], ["H", 0.8333, 0.0, 0.3554], ["H", 0.6667, 0.1667, 0.3554], ["H", 0.8333, 0.5, 0.3554], ["H", 0.0, 0.8333, 0.3554], ["H", 0.0, 0.3333, 0.3554], ["Si", 0.0019, 0.5027, 0.0009], ["Si", 0.1621, 0.8321, 0.001], ["Si", 0.0001, 0.9966, 0.9991], ["Si", 0.1618, 0.3306, 0.003], ["Si", 0.3321, 0.6709, 0.0024], ["Si", 0.3306, 0.1685, 0.9991], ["Si", 0.4963, 0.5036, 0.0004], ["Si", 0.667, 0.841, 0.998], ["Si", 0.4976, 0.0022, 0.9998], ["Si", 0.6666, 0.3387, 0.9985], ["Si", 0.8246, 0.6663, 0.9996], ["Si", 0.832, 0.173, 0.9998], ["C", 0.1653, 0.6685, 0.0155], ["C", 0.3306, 0.0014, 0.0137], ["C", 0.1641, 0.1645, 0.0147], ["C", 0.3293, 0.5012, 0.0148], ["C", 0.5004, 0.8371, 0.0142], ["C", 0.4988, 0.3356, 0.0133], ["C", 0.6621, 0.6715, 0.0141], ["C", 0.8353, 0.0045, 0.0128], ["C", 0.6637, 0.1699, 0.0136], ["C", 0.8331, 0.502, 0.0137], ["C", 0.9955, 0.8311, 0.0144], ["C", 0.9977, 0.3353, 0.0153], ["Si", 0.1661, 0.667, 0.058], ["Si", 0.3331, 0.0006, 0.057], ["Si", 0.166, 0.1655, 0.0575], ["Si", 0.3331, 0.5004, 0.0577], ["Si", 0.5007, 0.8342, 0.0572], ["Si", 0.5001, 0.3335, 0.0567], ["Si", 0.666, 0.668, 0.057], ["Si", 0.8338, 0.0006, 0.0565], ["Si", 0.666, 0.1674, 0.0569], ["Si", 0.8331, 0.5002, 0.057], ["Si", 0.999, 0.833, 0.0572], ["Si", 0.9991, 0.3334, 0.0578], ["C", 0.1667, 0.5, 0.0714], ["C", 0.3333, 0.8333, 0.0714], ["C", 0.1667, 1.0, 0.0714], ["C", 0.3333, 0.3333, 0.0714], ["C", 0.5, 0.6667, 0.0714], ["C", 0.5, 0.1667, 0.0714], ["C", 0.6667, 0.5, 0.0714], ["C", 0.8333, 0.8333, 0.0714], ["C", 0.6667, 1.0, 0.0714], ["C", 0.8333, 0.3333, 0.0714], ["C", 0.0, 0.6667, 0.0714], ["C", 0.0, 0.1667, 0.0714], ["Si", 0.1667, 0.5, 0.1145], ["Si", 0.3333, 0.8333, 0.1145], ["Si", 0.1667, 1.0, 0.1145], ["Si", 0.3333, 0.3333, 0.1145], ["Si", 0.5, 0.6667, 0.1145], ["Si", 0.5, 0.1667, 0.1145], ["Si", 0.6667, 0.5, 0.1145], ["Si", 0.8333, 0.8333, 0.1145], ["Si", 0.6667, 1.0, 0.1145], ["Si", 0.8333, 0.3333, 0.1145], ["Si", 0.0, 0.6667, 0.1145], ["Si", 0.0, 0.1667, 0.1145], ["C", 0.1667, 0.6667, 0.1288], ["C", 0.3333, 0.0, 0.1288], ["C", 0.1667, 0.1667, 0.1288], ["C", 0.3333, 0.5, 0.1288], ["C", 0.5, 0.8333, 0.1288], ["C", 0.5, 0.3333, 0.1288], ["C", 0.6667, 0.6667, 0.1288], ["C", 0.8333, 0.0, 0.1288], ["C", 0.6667, 0.1667, 0.1288], ["C", 0.8333, 0.5, 0.1288], ["C", 0.0, 0.8333, 0.1288], ["C", 0.0, 0.3333, 0.1288], ["Si", 0.1667, 0.6667, 0.1717], ["Si", 0.3333, 0.0, 0.1717], ["Si", 0.1667, 0.1667, 0.1717], ["Si", 0.3333, 0.5, 0.1717], ["Si", 0.5, 0.8333, 0.1717], ["Si", 0.5, 0.3333, 0.1717], ["Si", 0.6667, 0.6667, 0.1717], ["Si", 0.8333, 0.0, 0.1717], ["Si", 0.6667, 0.1667, 0.1717], ["Si", 0.8333, 0.5, 0.1717], ["Si", 0.0, 0.8333, 0.1717], ["Si", 0.0, 0.3333, 0.1717], ["C", 1.0, 0.5, 0.1859], ["C", 0.1667, 0.8333, 0.1859], ["C", 0.0, 0.0, 0.1859], ["C", 0.1667, 0.3333, 0.1859], ["C", 0.3333, 0.6667, 0.1859], ["C", 0.3333, 0.1667, 0.1859], ["C", 0.5, 0.5, 0.1859], ["C", 0.6667, 0.8333, 0.1859], ["C", 0.5, 1.0, 0.1859], ["C", 0.6667, 0.3333, 0.1859], ["C", 0.8333, 0.6667, 0.1859], ["C", 0.8333, 0.1667, 0.1859], ["Si", 1.0, 0.5, 0.229], ["Si", 0.1667, 0.8333, 0.229], ["Si", 0.0, 0.0, 0.229], ["Si", 0.1667, 0.3333, 0.229], ["Si", 0.3333, 0.6667, 0.229], ["Si", 0.3333, 0.1667, 0.229], ["Si", 0.5, 0.5, 0.229], ["Si", 0.6667, 0.8333, 0.229], ["Si", 0.5, 1.0, 0.229], ["Si", 0.6667, 0.3333, 0.229], ["Si", 0.8333, 0.6667, 0.229], ["Si", 0.8333, 0.1667, 0.229], ["C", 0.1667, 0.6667, 0.2433], ["C", 0.3333, 0.0, 0.2433], ["C", 0.1667, 0.1667, 0.2433], ["C", 0.3333, 0.5, 0.2433], ["C", 0.5, 0.8333, 0.2433], ["C", 0.5, 0.3333, 0.2433], ["C", 0.6667, 0.6667, 0.2433], ["C", 0.8333, 0.0, 0.2433], ["C", 0.6667, 0.1667, 0.2433], ["C", 0.8333, 0.5, 0.2433], ["C", 0.0, 0.8333, 0.2433], ["C", 0.0, 0.3333, 0.2433], ["H", 0.1667, 0.6667, 0.2676], ["H", 0.3333, 0.0, 0.2676], ["H", 0.1667, 0.1667, 0.2676], ["H", 0.3333, 0.5, 0.2676], ["H", 0.5, 0.8333, 0.2676], ["H", 0.5, 0.3333, 0.2676], ["H", 0.6667, 0.6667, 0.2676], ["H", 0.8333, 0.0, 0.2676], ["H", 0.6667, 0.1667, 0.2676], ["H", 0.8333, 0.5, 0.2676], ["H", 0.0, 0.8333, 0.2676], ["H", 0.0, 0.3333, 0.2676], ["O", 0.016, 0.986, 0.9614], ["O", 0.7209, 0.2108, 0.9088], ["Zr", 0.3382, 0.3414, 0.87], ["O", 0.6267, 0.7091, 0.7264], ["O", 0.6322, 0.2143, 0.8459], ["O", 0.5392, 0.4483, 0.8463], ["Zr", 0.6455, 0.5478, 0.7545], ["O", 0.3245, 0.6701, 0.9066], ["Zr", 0.3344, 0.838, 0.9337], ["O", 0.52, 0.1935, 0.7132], ["O", 0.4413, 0.4152, 0.7292], ["O", 0.0456, 0.4548, 0.9064], ["O", 0.4846, 0.8569, 0.8414], ["Zr", 0.4567, 0.0559, 0.7494], ["O", 0.9543, 0.1302, 0.9191], ["O", 0.1544, 0.1865, 0.7203], ["O", 0.5224, 0.0169, 0.661], ["O", 0.1689, 0.1085, 0.8897], ["N", 0.4367, 0.109, 0.7932], ["N", 0.8254, 0.555, 0.9076], ["O", 0.0179, 0.499, 0.9633], ["O", 0.2756, 0.4601, 0.7867], ["O", 0.6786, 0.3585, 0.9608], ["Zr", 0.2501, 0.3986, 0.7414], ["Zr", 0.5308, 0.1458, 0.8822], ["O", 0.7858, 0.9779, 0.7139], ["N", 0.7063, 0.3773, 0.7714], ["N", 0.3541, 0.5477, 0.8557], ["O", 0.4876, 0.5047, 0.9635], ["O", 0.1617, 0.8127, 0.7921], ["Zr", 0.1623, 0.1685, 0.9342], ["O", 0.0226, 0.9631, 0.7749], ["O", 0.6075, 0.7078, 0.7832], ["Zr", 0.7548, 0.6229, 0.8637], ["O", 0.3383, 0.0175, 0.8568], ["O", 0.4907, 0.992, 0.9624], ["O", 0.9449, 0.7845, 0.8364], ["O", 0.0035, 0.9897, 0.662], ["O", 0.1879, 0.8541, 0.6637], ["Zr", 0.8607, 0.3433, 0.7565], ["O", 0.0249, 0.5195, 0.659], ["O", 0.6035, 0.6233, 0.8981], ["O", 0.8484, 0.6912, 0.7764], ["O", 0.17, 0.8316, 0.9088], ["Zr", 0.6082, 0.8709, 0.7477], ["O", 0.5058, 0.9473, 0.9045], ["Zr", 0.9534, 0.061, 0.8756], ["Zr", 0.3647, 0.9132, 0.8135], ["Zr", 0.4641, 0.5577, 0.8141], ["O", 0.8439, 0.6753, 0.6604], ["Zr", 0.9614, 0.0564, 0.7427], ["O", 0.4554, 0.8792, 0.7172], ["O", 0.5146, 0.5087, 0.6608], ["O", 0.1536, 0.3224, 0.9655], ["Zr", 0.509, 0.3529, 0.6887], ["O", 0.4537, 0.8768, 0.776], ["N", 0.8046, 0.6616, 0.9614], ["N", 0.3317, 0.1845, 0.6646], ["O", 0.3149, 0.1688, 0.962], ["Zr", 0.1733, 0.0233, 0.6905], ["O", 0.7966, 0.5044, 0.8336], ["O", 0.0382, 0.4381, 0.8236], ["O", 0.0567, 0.6717, 0.7135], ["O", 0.6735, 0.8716, 0.961], ["O", 0.0862, 0.2868, 0.8631], ["Zr", 0.1298, 0.8733, 0.866], ["O", 0.275, 0.3762, 0.9139], ["Zr", 0.8325, 0.8525, 0.8024], ["O", 0.1565, 0.8191, 0.9636], ["O", 0.8546, 0.3477, 0.7121], ["Zr", 0.1529, 0.5231, 0.864], ["Zr", 0.2044, 0.4947, 0.9359], ["O", 0.7887, 0.9778, 0.775], ["Zr", 0.5873, 0.3128, 0.8099], ["N", 0.1504, 0.7065, 0.8491], ["Zr", 0.2681, 0.7321, 0.697], ["Zr", 0.0508, 0.7853, 0.7516], ["Zr", 0.6181, 0.501, 0.9308], ["Zr", 0.8514, 0.398, 0.9295], ["O", 0.8305, 0.1703, 0.661], ["O", 0.6687, 0.7375, 0.8411], ["O", 0.943, 0.0575, 0.8285], ["Zr", 0.9659, 0.7712, 0.9324], ["O", 0.7356, 0.9449, 0.8879], ["O", 0.6744, 0.1095, 0.7427], ["O", 0.6741, 0.8297, 0.6596], ["O", 0.9676, 0.8785, 0.718], ["O", 0.3352, 0.6791, 0.6603], ["Zr", 0.7238, 0.0321, 0.9296], ["Zr", 0.5253, 0.768, 0.8749], ["O", 0.0025, 0.5553, 0.7687], ["O", 0.9352, 0.8515, 0.8918], ["Zr", 0.9937, 0.6131, 0.8129], ["O", 0.2461, 0.5547, 0.7206], ["N", 0.6829, 0.3414, 0.6645], ["Zr", 0.0968, 0.2782, 0.814], ["O", 0.4924, 0.3026, 0.9], ["O", 0.322, 0.6748, 0.9646], ["O", 0.2687, 0.2685, 0.8278], ["O", 0.0211, 0.2593, 0.7658], ["Zr", 0.7722, 0.7867, 0.6922], ["O", 0.7294, 0.5496, 0.7121], ["Zr", 0.8777, 0.5203, 0.687], ["O", 0.2433, 0.9494, 0.7293], ["O", 0.5064, 0.4301, 0.7886], ["O", 0.8258, 0.1916, 0.963], ["Zr", 0.6757, 0.1466, 0.6913]]}, "structure_after_r2scan": {"lattice_angstrom": [[9.228, 5.328, 0.0], [-9.228, 5.328, 0.0], [0.0, 0.0, 43.984]], "sites_fractional": [["Si", 0.0085, 0.5056, 0.6221], ["Si", 0.1735, 0.8374, 0.6249], ["Si", 0.0, 0.9971, 0.6241], ["Si", 0.1696, 0.3339, 0.6158], ["Si", 0.337, 0.671, 0.6232], ["Si", 0.338, 0.1704, 0.6252], ["Si", 0.5077, 0.5017, 0.6239], ["Si", 0.6692, 0.8325, 0.6227], ["Si", 0.506, 0.0028, 0.6237], ["Si", 0.672, 0.3326, 0.6248], ["Si", 0.8381, 0.6679, 0.6227], ["Si", 0.8333, 0.1645, 0.6239], ["C", 0.1722, 0.6716, 0.6085], ["C", 0.3376, 0.0034, 0.6099], ["C", 0.1681, 0.1656, 0.6094], ["C", 0.3381, 0.5021, 0.6097], ["C", 0.5034, 0.8346, 0.6088], ["C", 0.5043, 0.3342, 0.6095], ["C", 0.6706, 0.667, 0.6084], ["C", 0.8367, 0.0006, 0.6092], ["C", 0.6707, 0.1681, 0.6085], ["C", 0.8377, 0.5006, 0.6091], ["C", 0.0052, 0.8345, 0.6093], ["C", 0.0021, 0.3338, 0.6091], ["Si", 0.1677, 0.6688, 0.5659], ["Si", 0.3344, 0.0007, 0.5667], ["Si", 0.1666, 0.1656, 0.5655], ["Si", 0.3347, 0.5008, 0.5654], ["Si", 0.5005, 0.834, 0.5661], ["Si", 0.5013, 0.3329, 0.5665], ["Si", 0.6676, 0.6663, 0.5659], ["Si", 0.8334, 0.9996, 0.5663], ["Si", 0.6668, 0.1667, 0.5661], ["Si", 0.8335, 0.5, 0.5662], ["Si", 0.0008, 0.8332, 0.5663], ["Si", 0.9993, 0.3329, 0.5653], ["C", 0.1667, 0.5, 0.5516], ["C", 0.3333, 0.8333, 0.5516], ["C", 0.1667, 1.0, 0.5516], ["C", 0.3333, 0.3333, 0.5516], ["C", 0.5, 0.6667, 0.5516], ["C", 0.5, 0.1667, 0.5516], ["C", 0.6667, 0.5, 0.5516], ["C", 0.8333, 0.8333, 0.5516], ["C", 0.6667, 1.0, 0.5516], ["C", 0.8333, 0.3333, 0.5516], ["C", 0.0, 0.6667, 0.5516], ["C", 0.0, 0.1667, 0.5516], ["Si", 0.1667, 0.5, 0.5086], ["Si", 0.3333, 0.8333, 0.5086], ["Si", 0.1667, 1.0, 0.5086], ["Si", 0.3333, 0.3333, 0.5086], ["Si", 0.5, 0.6667, 0.5086], ["Si", 0.5, 0.1667, 0.5086], ["Si", 0.6667, 0.5, 0.5086], ["Si", 0.8333, 0.8333, 0.5086], ["Si", 0.6667, 1.0, 0.5086], ["Si", 0.8333, 0.3333, 0.5086], ["Si", 0.0, 0.6667, 0.5086], ["Si", 0.0, 0.1667, 0.5086], ["C", 0.1667, 0.6667, 0.4942], ["C", 0.3333, 0.0, 0.4942], ["C", 0.1667, 0.1667, 0.4942], ["C", 0.3333, 0.5, 0.4942], ["C", 0.5, 0.8333, 0.4942], ["C", 0.5, 0.3333, 0.4942], ["C", 0.6667, 0.6667, 0.4942], ["C", 0.8333, 0.0, 0.4942], ["C", 0.6667, 0.1667, 0.4942], ["C", 0.8333, 0.5, 0.4942], ["C", 0.0, 0.8333, 0.4942], ["C", 0.0, 0.3333, 0.4942], ["Si", 0.1667, 0.6667, 0.4513], ["Si", 0.3333, 0.0, 0.4513], ["Si", 0.1667, 0.1667, 0.4513], ["Si", 0.3333, 0.5, 0.4513], ["Si", 0.5, 0.8333, 0.4513], ["Si", 0.5, 0.3333, 0.4513], ["Si", 0.6667, 0.6667, 0.4513], ["Si", 0.8333, 0.0, 0.4513], ["Si", 0.6667, 0.1667, 0.4513], ["Si", 0.8333, 0.5, 0.4513], ["Si", 0.0, 0.8333, 0.4513], ["Si", 0.0, 0.3333, 0.4513], ["C", 1.0, 0.5, 0.4371], ["C", 0.1667, 0.8333, 0.4371], ["C", 0.0, 0.0, 0.4371], ["C", 0.1667, 0.3333, 0.4371], ["C", 0.3333, 0.6667, 0.4371], ["C", 0.3333, 0.1667, 0.4371], ["C", 0.5, 0.5, 0.4371], ["C", 0.6667, 0.8333, 0.4371], ["C", 0.5, 1.0, 0.4371], ["C", 0.6667, 0.3333, 0.4371], ["C", 0.8333, 0.6667, 0.4371], ["C", 0.8333, 0.1667, 0.4371], ["Si", 1.0, 0.5, 0.3941], ["Si", 0.1667, 0.8333, 0.3941], ["Si", 0.0, 0.0, 0.3941], ["Si", 0.1667, 0.3333, 0.3941], ["Si", 0.3333, 0.6667, 0.3941], ["Si", 0.3333, 0.1667, 0.3941], ["Si", 0.5, 0.5, 0.3941], ["Si", 0.6667, 0.8333, 0.3941], ["Si", 0.5, 1.0, 0.3941], ["Si", 0.6667, 0.3333, 0.3941], ["Si", 0.8333, 0.6667, 0.3941], ["Si", 0.8333, 0.1667, 0.3941], ["C", 0.1667, 0.6667, 0.3797], ["C", 0.3333, 0.0, 0.3797], ["C", 0.1667, 0.1667, 0.3797], ["C", 0.3333, 0.5, 0.3797], ["C", 0.5, 0.8333, 0.3797], ["C", 0.5, 0.3333, 0.3797], ["C", 0.6667, 0.6667, 0.3797], ["C", 0.8333, 0.0, 0.3797], ["C", 0.6667, 0.1667, 0.3797], ["C", 0.8333, 0.5, 0.3797], ["C", 0.0, 0.8333, 0.3797], ["C", 0.0, 0.3333, 0.3797], ["H", 0.1667, 0.6667, 0.3554], ["H", 0.3333, 0.0, 0.3554], ["H", 0.1667, 0.1667, 0.3554], ["H", 0.3333, 0.5, 0.3554], ["H", 0.5, 0.8333, 0.3554], ["H", 0.5, 0.3333, 0.3554], ["H", 0.6667, 0.6667, 0.3554], ["H", 0.8333, 0.0, 0.3554], ["H", 0.6667, 0.1667, 0.3554], ["H", 0.8333, 0.5, 0.3554], ["H", 0.0, 0.8333, 0.3554], ["H", 0.0, 0.3333, 0.3554], ["Si", 0.9998, 0.4987, 0.0006], ["Si", 0.1604, 0.8288, 0.0008], ["Si", 0.9975, 0.9928, 0.9991], ["Si", 0.1593, 0.3261, 0.0027], ["Si", 0.3296, 0.6665, 0.0023], ["Si", 0.3285, 0.1646, 0.999], ["Si", 0.4938, 0.4996, 0.0001], ["Si", 0.6642, 0.8365, 0.998], ["Si", 0.4946, 0.9978, 0.9994], ["Si", 0.6643, 0.3342, 0.9984], ["Si", 0.8223, 0.6622, 0.9992], ["Si", 0.8295, 0.1685, 0.9995], ["C", 0.1634, 0.6652, 0.0153], ["C", 0.3288, 0.9982, 0.0136], ["C", 0.1623, 0.1612, 0.0147], ["C", 0.3272, 0.4972, 0.0146], ["C", 0.4979, 0.8332, 0.0141], ["C", 0.497, 0.3324, 0.0131], ["C", 0.6601, 0.6677, 0.0139], ["C", 0.833, 0.0009, 0.0126], ["C", 0.6615, 0.1658, 0.0133], ["C", 0.8312, 0.4985, 0.0135], ["C", 0.9935, 0.8275, 0.0142], ["C", 0.9956, 0.3314, 0.0151], ["Si", 0.1657, 0.6663, 0.0578], ["Si", 0.3327, 0.9999, 0.0569], ["Si", 0.1656, 0.1649, 0.0574], ["Si", 0.3326, 0.4997, 0.0576], ["Si", 0.5002, 0.8334, 0.0571], ["Si", 0.4998, 0.3329, 0.0566], ["Si", 0.6656, 0.6673, 0.0568], ["Si", 0.8335, 0.0001, 0.0564], ["Si", 0.6654, 0.1666, 0.0567], ["Si", 0.833, 0.4997, 0.0568], ["Si", 0.9985, 0.8321, 0.0571], ["Si", 0.9987, 0.3327, 0.0576], ["C", 0.1667, 0.5, 0.0714], ["C", 0.3333, 0.8333, 0.0714], ["C", 0.1667, 1.0, 0.0714], ["C", 0.3333, 0.3333, 0.0714], ["C", 0.5, 0.6667, 0.0714], ["C", 0.5, 0.1667, 0.0714], ["C", 0.6667, 0.5, 0.0714], ["C", 0.8333, 0.8333, 0.0714], ["C", 0.6667, 1.0, 0.0714], ["C", 0.8333, 0.3333, 0.0714], ["C", 0.0, 0.6667, 0.0714], ["C", 0.0, 0.1667, 0.0714], ["Si", 0.1667, 0.5, 0.1145], ["Si", 0.3333, 0.8333, 0.1145], ["Si", 0.1667, 1.0, 0.1145], ["Si", 0.3333, 0.3333, 0.1145], ["Si", 0.5, 0.6667, 0.1145], ["Si", 0.5, 0.1667, 0.1145], ["Si", 0.6667, 0.5, 0.1145], ["Si", 0.8333, 0.8333, 0.1145], ["Si", 0.6667, 1.0, 0.1145], ["Si", 0.8333, 0.3333, 0.1145], ["Si", 0.0, 0.6667, 0.1145], ["Si", 0.0, 0.1667, 0.1145], ["C", 0.1667, 0.6667, 0.1288], ["C", 0.3333, 0.0, 0.1288], ["C", 0.1667, 0.1667, 0.1288], ["C", 0.3333, 0.5, 0.1288], ["C", 0.5, 0.8333, 0.1288], ["C", 0.5, 0.3333, 0.1288], ["C", 0.6667, 0.6667, 0.1288], ["C", 0.8333, 0.0, 0.1288], ["C", 0.6667, 0.1667, 0.1288], ["C", 0.8333, 0.5, 0.1288], ["C", 0.0, 0.8333, 0.1288], ["C", 0.0, 0.3333, 0.1288], ["Si", 0.1667, 0.6667, 0.1717], ["Si", 0.3333, 0.0, 0.1717], ["Si", 0.1667, 0.1667, 0.1717], ["Si", 0.3333, 0.5, 0.1717], ["Si", 0.5, 0.8333, 0.1717], ["Si", 0.5, 0.3333, 0.1717], ["Si", 0.6667, 0.6667, 0.1717], ["Si", 0.8333, 0.0, 0.1717], ["Si", 0.6667, 0.1667, 0.1717], ["Si", 0.8333, 0.5, 0.1717], ["Si", 0.0, 0.8333, 0.1717], ["Si", 0.0, 0.3333, 0.1717], ["C", 1.0, 0.5, 0.1859], ["C", 0.1667, 0.8333, 0.1859], ["C", 0.0, 0.0, 0.1859], ["C", 0.1667, 0.3333, 0.1859], ["C", 0.3333, 0.6667, 0.1859], ["C", 0.3333, 0.1667, 0.1859], ["C", 0.5, 0.5, 0.1859], ["C", 0.6667, 0.8333, 0.1859], ["C", 0.5, 1.0, 0.1859], ["C", 0.6667, 0.3333, 0.1859], ["C", 0.8333, 0.6667, 0.1859], ["C", 0.8333, 0.1667, 0.1859], ["Si", 1.0, 0.5, 0.229], ["Si", 0.1667, 0.8333, 0.229], ["Si", 0.0, 0.0, 0.229], ["Si", 0.1667, 0.3333, 0.229], ["Si", 0.3333, 0.6667, 0.229], ["Si", 0.3333, 0.1667, 0.229], ["Si", 0.5, 0.5, 0.229], ["Si", 0.6667, 0.8333, 0.229], ["Si", 0.5, 1.0, 0.229], ["Si", 0.6667, 0.3333, 0.229], ["Si", 0.8333, 0.6667, 0.229], ["Si", 0.8333, 0.1667, 0.229], ["C", 0.1667, 0.6667, 0.2433], ["C", 0.3333, 0.0, 0.2433], ["C", 0.1667, 0.1667, 0.2433], ["C", 0.3333, 0.5, 0.2433], ["C", 0.5, 0.8333, 0.2433], ["C", 0.5, 0.3333, 0.2433], ["C", 0.6667, 0.6667, 0.2433], ["C", 0.8333, 0.0, 0.2433], ["C", 0.6667, 0.1667, 0.2433], ["C", 0.8333, 0.5, 0.2433], ["C", 0.0, 0.8333, 0.2433], ["C", 0.0, 0.3333, 0.2433], ["H", 0.1667, 0.6667, 0.2676], ["H", 0.3333, 0.0, 0.2676], ["H", 0.1667, 0.1667, 0.2676], ["H", 0.3333, 0.5, 0.2676], ["H", 0.5, 0.8333, 0.2676], ["H", 0.5, 0.3333, 0.2676], ["H", 0.6667, 0.6667, 0.2676], ["H", 0.8333, 0.0, 0.2676], ["H", 0.6667, 0.1667, 0.2676], ["H", 0.8333, 0.5, 0.2676], ["H", 0.0, 0.8333, 0.2676], ["H", 0.0, 0.3333, 0.2676], ["O", 0.0121, 0.9801, 0.9614], ["O", 0.7176, 0.198, 0.9083], ["Zr", 0.3349, 0.3244, 0.8703], ["O", 0.6175, 0.6916, 0.7257], ["O", 0.6248, 0.1923, 0.8454], ["O", 0.5345, 0.4303, 0.8458], ["Zr", 0.6386, 0.5305, 0.7548], ["O", 0.3223, 0.6576, 0.9061], ["Zr", 0.3323, 0.8278, 0.934], ["O", 0.5126, 0.1784, 0.7122], ["O", 0.4355, 0.3998, 0.729], ["O", 0.0418, 0.44, 0.9066], ["O", 0.4787, 0.8331, 0.8407], ["Zr", 0.4519, 0.0405, 0.7491], ["O", 0.9487, 0.1169, 0.9184], ["O", 0.1478, 0.1713, 0.7201], ["O", 0.5199, 0.0098, 0.6604], ["O", 0.1649, 0.0951, 0.89], ["N", 0.4289, 0.089, 0.7929], ["N", 0.8222, 0.5417, 0.9076], ["O", 0.0151, 0.4941, 0.9629], ["O", 0.27, 0.4384, 0.7864], ["O", 0.6745, 0.35, 0.9605], ["Zr", 0.2427, 0.3802, 0.7413], ["Zr", 0.5264, 0.1294, 0.8822], ["O", 0.7809, 0.961, 0.7136], ["N", 0.6957, 0.3552, 0.7708], ["N", 0.3479, 0.5293, 0.8553], ["O", 0.4833, 0.4986, 0.9631], ["O", 0.1576, 0.7927, 0.7912], ["Zr", 0.159, 0.1588, 0.9344], ["O", 0.018, 0.9443, 0.7742], ["O", 0.6004, 0.6887, 0.7825], ["Zr", 0.7489, 0.6017, 0.8635], ["O", 0.333, 0.9983, 0.8563], ["O", 0.4858, 0.9855, 0.962], ["O", 0.9399, 0.7633, 0.8357], ["O", 0.006, 0.9872, 0.6612], ["O", 0.1839, 0.8475, 0.6628], ["Zr", 0.8547, 0.3244, 0.7566], ["O", 0.0222, 0.5138, 0.6588], ["O", 0.5968, 0.6046, 0.8975], ["O", 0.8426, 0.6734, 0.7761], ["O", 0.166, 0.8123, 0.9082], ["Zr", 0.6021, 0.8538, 0.7476], ["O", 0.5029, 0.9325, 0.9044], ["Zr", 0.9483, 0.0432, 0.8757], ["Zr", 0.3586, 0.8922, 0.8135], ["Zr", 0.4599, 0.5402, 0.8143], ["O", 0.8416, 0.6669, 0.6603], ["Zr", 0.9555, 0.0377, 0.7427], ["O", 0.4478, 0.8607, 0.7171], ["O", 0.5148, 0.5015, 0.6607], ["O", 0.15, 0.3139, 0.9652], ["Zr", 0.5047, 0.3419, 0.6886], ["O", 0.4492, 0.8613, 0.7756], ["N", 0.8004, 0.654, 0.9608], ["N", 0.3277, 0.1771, 0.6641], ["O", 0.3133, 0.1629, 0.9618], ["Zr", 0.17, 0.0115, 0.6899], ["O", 0.7915, 0.4839, 0.8335], ["O", 0.0338, 0.4203, 0.8229], ["O", 0.0524, 0.6593, 0.713], ["O", 0.6695, 0.8632, 0.9609], ["O", 0.0782, 0.2683, 0.8623], ["Zr", 0.1255, 0.8541, 0.8658], ["O", 0.2686, 0.364, 0.9133], ["Zr", 0.8268, 0.834, 0.8029], ["O", 0.1546, 0.815, 0.9633], ["O", 0.8499, 0.3365, 0.7123], ["Zr", 0.1465, 0.5032, 0.8638], ["Zr", 0.2034, 0.4853, 0.9359], ["O", 0.7838, 0.9588, 0.7746], ["Zr", 0.5778, 0.292, 0.8098], ["N", 0.1458, 0.6874, 0.8482], ["Zr", 0.2617, 0.7139, 0.6971], ["Zr", 0.0461, 0.7709, 0.7516], ["Zr", 0.6171, 0.4923, 0.9317], ["Zr", 0.8483, 0.3836, 0.9297], ["O", 0.8286, 0.1654, 0.6606], ["O", 0.6652, 0.7179, 0.8404], ["O", 0.9401, 0.0373, 0.8282], ["Zr", 0.9644, 0.7598, 0.9325], ["O", 0.7308, 0.9278, 0.8878], ["O", 0.6683, 0.0921, 0.7415], ["O", 0.6736, 0.8238, 0.6593], ["O", 0.9628, 0.8633, 0.717], ["O", 0.3338, 0.6721, 0.6598], ["Zr", 0.7229, 0.0215, 0.9294], ["Zr", 0.5197, 0.7511, 0.8754], ["O", 0.9943, 0.5354, 0.7679], ["O", 0.9335, 0.8364, 0.8914], ["Zr", 0.9874, 0.5933, 0.8125], ["O", 0.2392, 0.536, 0.7196], ["N", 0.6794, 0.3326, 0.6642], ["Zr", 0.0926, 0.2592, 0.8141], ["O", 0.4844, 0.2849, 0.8991], ["O", 0.3202, 0.6674, 0.9643], ["O", 0.2649, 0.2493, 0.828], ["O", 0.0137, 0.2406, 0.7654], ["Zr", 0.7639, 0.7719, 0.6921], ["O", 0.7217, 0.5335, 0.7118], ["Zr", 0.8729, 0.5091, 0.6872], ["O", 0.2386, 0.9353, 0.7289], ["O", 0.5001, 0.4113, 0.7883], ["O", 0.824, 0.1847, 0.9624], ["Zr", 0.6717, 0.1365, 0.6909]]}, "definitions": "The barrier for holes is the channel's valence edge less the insulator's, and that for electrons is the insulator's conduction edge less the channel's. By our own rule, the glass's valence edge passes over one filled level for every 20 anions, which in oxides usually puts it 0.2 to 0.7 eV under the highest, and with nitrogen can put it further. Its conduction edge passes over up to as many empty levels that are spread over fewer than ten atoms.", "notes_on_the_results": {"known_limit": "Against 12 measured cases on GaN and SiC, ten of this method's conduction edges were within about 0.8 eV, as often high as low. MgO's was about 3 eV too low, and that of an oxide of Al and Ti 1.5 eV too high. So a change in the barrier for electrons between insulators was no better than predicting none. "}, "run_times": ["r²SCAN and HSE06 on the channel's crystal (8 atoms): 8 s on 16 vCPUs (Intel Xeon).", "melt, quench and vibrations of the glass with PET-MAD, 6 runs (99 atoms): 1,173 to 2,043 s each on 4 vCPUs (AMD EPYC, Intel Xeon).", "r²SCAN relaxation of the glass in the DFT code, 6 runs (99 atoms): 108 to 392 s each on 16 vCPUs (AMD EPYC).", "levels of the glass in the DFT code, once with HSE06 and twice with dielectric-dependent PBE0, 6 runs (99 atoms): 217 to 528 s each on 16 vCPUs (AMD EPYC, Intel Xeon).", "melt and quench of the insulator on the channel with PET-MAD, 10 runs (275 atoms): 702 to 2,005 s each on 16 vCPUs (AMD EPYC, Intel Xeon).", "r²SCAN relaxation of the stack in the DFT code, 10 runs (371 atoms): 228 to 626 s each on 16 vCPUs (AMD EPYC, Intel Xeon)."]}